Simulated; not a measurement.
{"formula": "HfNbGa6", "space_group": "P4/mmm", "property": "orbital make-up of the electronic states", "method": {"name": "r²SCAN, with Löwdin's projections of the states", "program": "our DFT code", "known_error": "In our tests on 61 crystals, our DFT code and VASP agreed within 0.05 eV on a centre and 1 point on a share nine times in ten, but another choice of orbitals often changes a share by 10 to 60% of itself, and typically moves a centre by 0.1 eV, or by 0.3 for an early metal's d and 0.7 for a metal's p."}, "notes": ["Our DFT code projects the states on free atoms' orbitals, made orthogonal by Löwdin's method, and our own script averages over energy, so counts and shares are approximate.", "A shell's centre is the mean energy of the middle 80% of its filled states, over all its element's atoms, and its marks are the means around their 10% and 90% points. Its count includes its share of the bonds, so a formally empty shell has one too.", "Energies are from the Fermi level, and states are counted down to −17 eV. A shell may have gaps between its marks, so its centre is a mean and needn't be a level. Weight in a distant band can pull a mark far out, and the centre too.", "Densities of states are of both spins, and are converged to about 5%, except beside narrow peaks and in dips. Those at the Fermi level are averaged over about 0.1 eV, so beside a steep edge they take in its tail.", "The rest of the states lies in shells that aren't named, such as most elements' outer s, or in no orbital, as between the atoms. Most metals' empty p shells aren't projected on, so their neighbours' counts and shares take in part of that weight.", "These states are calculated without spin–orbit coupling, which would split Hf 5d."], "structure": {"cell": {"a": 3.818, "c": 8.895}, "sites": [["Hf", "1a", 0, 0, 0], ["Nb", "1d", 0.5, 0.5, 0.5], ["Ga", "1b", 0, 0, 0.5], ["Ga", "1c", 0.5, 0.5, 0], ["Ga", "4i", 0, 0.5, 0.2538]], "relaxed_in": "r²SCAN", "starting_structure": "a calculated one, made by putting other elements into a structure from the Materials Project or the Crystallography Open Database and relaxing it with the learned potential PET-OMat"}, "values": {"filled_shells": {"Hf 5d": {"electrons_per_atom": 3.4, "centre_eV": -2.57, "lower_mark_eV": -7.0, "upper_mark_eV": -0.7}, "Nb 4d": {"electrons_per_atom": 4.6, "centre_eV": -2.49, "lower_mark_eV": -6.4, "upper_mark_eV": -0.7}, "Ga 4s": {"electrons_per_atom": 1.0, "centre_eV": -6.72, "lower_mark_eV": -10.5, "upper_mark_eV": -2.8}, "Ga 4p": {"electrons_per_atom": 2.0, "centre_eV": -4.09, "lower_mark_eV": -9.1, "upper_mark_eV": -1.2}}, "states_at_the_fermi_level_per_eV_per_atom": 0.16, "mean_states_per_eV_per_atom_in_ranges_from_the_fermi_level": {"−1.5 to 0 eV": 0.37, "−0.3 to 0 eV": 0.18, "0 to 0.3 eV": 0.16, "0 to 1.5 eV": 0.35}, "shares_at_the_fermi_level_percent": {"Nb 4d": 37, "Ga 4p": 30, "Hf 5d": 28, "Ga 4s": 3, "the rest": 2}, "states_at_the_fermi_level_per_eV_per_atom_of_its_element": {"Hf 5d": 0.36, "Nb 4d": 0.48, "Ga 4s": 0.007, "Ga 4p": 0.065}}, "ground_state": {"method": "r²SCAN", "program": "our DFT code", "energy_above_hull_meV_per_atom": 0, "magnetic_order": "none"}, "notes_on_the_results": {"notes": ["Within 1.5 eV of the Fermi level the density of states, per eV and atom and averaged over about 0.1 eV, is highest (0.68) at the upper end of that range. Within 1.5 eV of the Fermi level it is lowest (0.16) at +0.10 eV."]}, "run_times": {"this_property": ["Our DFT code, r²SCAN single point with density of states (8 atoms, 324 k-points, 2,312-point k-mesh for the density of states): 14 s on 16 vCPUs (AMD EPYC)."]}}